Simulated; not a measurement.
{"formula": "FeBO3", "space_group": "Pnma", "property": "lattice thermal conductivity", "of": {"temperature_K": 300}, "method": {"name": "the phonons' Boltzmann equation with three-phonon, four-phonon and isotope scattering but none by spins, and wave-like tunnelling between branches, on forces from r²SCAN+U", "program": "The DFT code, phono3py 4.13 and FourPhonon 1.3, with our own scripts for the force constants", "known_error": "In our test of r²SCAN near 300 K on 44 crystals that are bonded in three dimensions, it lay typically 13% above single crystals' measured values and 50% above polycrystals', and one in ten was off by a factor of 2. None of those was a metal or a magnet, or held hydrogen."}, "notes": ["The conductivity is a mean over directions, for the perfect lattice as it is at 0 K, whether or not that survives to this temperature.", "The force constants were fitted to the forces in 70 randomly displaced supercells, with Born charges found by perturbation theory with PBEsol+U, on the crystal as relaxed in that, with a U of 3.5 eV on Fe.", "The forces are those of the antiferromagnetic state that was calculated, at 0 K. Heat that the spins carry is left out, and so is their scattering of phonons. That scattering would lower the lattice's part, above all where the spins are disordered. In our test at 300 K, MnF₂, MnO and MnTe, and NiO and Fe₂O₃ with a U, came out at 0.7 to 1.4 times their measured conductivities, but Cr₂O₃ at 3.4 times.", "The strongest bonds set the cubic forces' share, which says little of a loosely held atom.", "The carriers' medians are weighted by the heat that each mode carries, and that of the free path needn't be the product of the other two. These medians follow whichever modes still carry the heat, so more scattering can raise them.", "Branches are counted from the lowest at each wavevector.", "The phonons' mesh has 315 wavevectors, and a listed mode's share of the heat is that of all its equivalent wavevectors together. The modes nearest Γ also stand for the longer waves that the mesh misses, so their shares, and those of the lowest frequencies, depend on the mesh.", "Tunnelling between branches is in the conductivity, and is left out of the shares of the heat and of the medians.", "The crystal is taken as perfectly ordered, and any mixing of its elements on one kind of site, as in a solid solution, would usually lower the conductivity, and greatly if their masses differ widely.", "An element's sites are numbered in the order in which the structure lists them.", "The heat capacity and the diffusivity too are the vibrations' alone.", "Wavevectors q are in the reciprocal axes of the conventional cell.", "The remaining notes are on the crystal's structure and ground state.", "In our tests on oxides, the gap in r²SCAN with a U missed measured ones by 0.5 eV on average, and was about as often too wide as too narrow.", "r²SCAN+U can choose the wrong magnetic order, or give one to a crystal that really has none."], "values": {"conductivity_W_per_m_K": 11, "conductivity_by_axis_W_per_m_K": {"a": 12, "b": 11, "c": 10}, "isotopically_pure_conductivity_W_per_m_K": 11, "conductivity_in_100_nm_grains_W_per_m_K": 7.5, "conductivity_by_axis_within_one_100_nm_grain_W_per_m_K": {"a": 7.6, "b": 7.9, "c": 7.1}, "frequency_below_which_heat_is_carried_in_100_nm_grains_cm-1": {"50%": 127, "90%": 264}, "percent_of_heat_by_the_lowest_three_branches_in_100_nm_grains": 59, "lattice_thermal_diffusivity_mm2_per_s": 4.0, "isochoric_heat_capacity_MJ_per_m3_K": 2.8, "heat_carriers": {"median_free_path_nm": 36, "median_speed_km_per_s": 4.1, "median_lifetime_ps": 6.8, "percent_of_heat_capacity_that_carries_half_the_heat": 1.0}, "frequency_below_which_heat_is_carried_cm-1": {"50%": 99, "90%": 232}, "percent_of_heat_by_frequency_cm-1": {"0 to 50": 13, "50 to 100": 38, "100 to 150": 23, "150 to 200": 13, "200 to 250": 6, "250 to 300": 3, "over 300": 5}, "percent_of_heat_by_branch": {"1": 29, "2": 17, "3": 24, "4": 5, "5": 5, "6": 2, "7 to 60": 18}, "modes_that_carry_the_most_heat": [{"branch": 3, "at": "q = (1/7, 0, 0)", "equivalent_wavevectors": 2, "frequency_cm-1": 66, "speed_km_per_s": 7.7, "lifetime_ps": 33, "percent_of_heat": 4.6}, {"branch": 1, "at": "q = (0, 1/5, 0)", "equivalent_wavevectors": 2, "frequency_cm-1": 38, "speed_km_per_s": 4.1, "lifetime_ps": 75, "percent_of_heat": 3.3}, {"branch": 1, "at": "q = (1/7, 0, 0)", "equivalent_wavevectors": 2, "frequency_cm-1": 35, "speed_km_per_s": 4.2, "lifetime_ps": 79, "percent_of_heat": 3.2}, {"branch": 3, "at": "q = (0, 0, 1/9)", "equivalent_wavevectors": 2, "frequency_cm-1": 72, "speed_km_per_s": 8.4, "lifetime_ps": 19, "percent_of_heat": 3.1}, {"branch": 3, "at": "q = (1/7, 0, 1/9)", "equivalent_wavevectors": 4, "frequency_cm-1": 99, "speed_km_per_s": 8.0, "lifetime_ps": 11, "percent_of_heat": 2.8}, {"branch": 1, "at": "q = (1/7, 1/5, 1/9)", "equivalent_wavevectors": 8, "frequency_cm-1": 62, "speed_km_per_s": 4.1, "lifetime_ps": 20, "percent_of_heat": 2.5}, {"branch": 3, "at": "q = (1/7, 1/5, 0)", "equivalent_wavevectors": 4, "frequency_cm-1": 99, "speed_km_per_s": 7.7, "lifetime_ps": 9.9, "percent_of_heat": 2.4}, {"branch": 3, "at": "q = (1/7, 1/5, 1/9)", "equivalent_wavevectors": 8, "frequency_cm-1": 127, "speed_km_per_s": 7.6, "lifetime_ps": 4.9, "percent_of_heat": 2.0}], "heat_capacity_weighted_anharmonic_linewidth_percent_of_frequency": 1.4, "cubic_forces_at_classical_thermal_displacements_percent_of_harmonic": 13, "four_phonon_percent_of_heat_carrying_phonons_scattering": 4, "tunnelling_percent_of_conductivity": 4}, "structure": {"cell": {"a": 5.654, "b": 7.479, "c": 4.39}, "sites": [["Fe", "4a", 0, 0, 0], ["B", "4c", 0.1303, 0.25, 0.4954], ["O", "4c", 0.0373, 0.25, 0.2081], ["O", "8d", 0.1854, 0.0926, 0.6444]], "relaxed_in": "r²SCAN+U (U = 2.5 eV on Fe)", "starting_structure": "a calculated one from the Open Quantum Materials Database"}, "ground_state": {"method": "r²SCAN+U", "program": "dft", "energy_above_hull_meV_per_atom": 38, "magnetic_order": "antiferromagnetic"}, "notes_on_the_results": {"notes": ["The conductivity would be 4% higher without four-phonon scattering, and 1% higher in the relaxation-time approximation.", "Our own correction for the longest sound waves, which phono3py's mesh samples poorly, gives 16% of the conductivity.", "The grains' walls are taken to scatter every phonon. The conductivity in grains includes 0.45 W/(m K) of tunnelling, which was calculated again with the walls' scattering added to the modes' widths. The values by axis within one grain include tunnelling.", "Tunnelling isn't calculated again for the mean values without four-phonon scattering and with one isotope of each element, but is held at 0.44 W/(m K).", "By the fitted force constants, the lowest optical mode at Γ is 132 cm⁻¹, moving the atoms mostly along a, with 77% of its kinetic energy on Fe and 23% on O (22% on O2); and the lowest mode of the waves that double the cell, at q = (0, 1/2, 0), is 89 cm⁻¹, moving the atoms mostly along a, with 58% of its kinetic energy on Fe and 36% on O (27% on O2). A mode can be low because its atoms are heavy, so these shares needn't show which atom is held most loosely.", "A separate calculation of its harmonic spectrum, by frozen waves, found no imaginary mode at its own wavevectors.", "The remaining notes are on the crystal's structure and ground state.", "The crystal lies 38 meV per atom above another structure of this formula, a measured one (COD 1511131) in space group R-3c."]}, "run_times": {"this_property": ["Drawing of randomly displaced supercells: 3 s on 4 vCPUs (AMD EPYC).", "r²SCAN+U single point, 74 runs (spin-polarised): from 10 s (60 atoms, 2×2×2 k-mesh) to 72 s (100 atoms, 8 k-points) on 16 vCPUs, summing to 25 min.", "PBEsol+U single point (20 atoms, 48 k-points, spin-polarised): 14 s on 4 vCPUs (AMD EPYC).", "PBEsol+U single point (20 atoms, 210 k-points, spin-polarised): 11 s on 16 vCPUs (AMD EPYC).", "PBEsol+U relaxation (20 atoms, 48 k-points, spin-polarised, 6 steps): 11 s on 16 vCPUs (AMD EPYC).", "PBEsol+U single point with band energies, 2 runs (20 atoms, 210 k-points, spin-polarised): 12 s (bands at 22 k-points) and 18 s (bands at 121 k-points) on 16 vCPUs (AMD EPYC).", "PBEsol+U DFPT permittivity and Born charges with their ground state (20 atoms, 72 k-points, further k-points of its own for the field's response, spin-polarised): 40 s on 16 vCPUs (AMD EPYC).", "phono3py and FourPhonon, phonon Boltzmann transport with three-phonon scattering and randomly sampled four-phonon processes, after a fit of force constants to given forces (20 atoms, 315 three-phonon q-points): 8.4 min on 16 vCPUs (AMD EPYC).", "Together these used 9.4 vCPU-hours."]}}